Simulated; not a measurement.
{"material": "amorphous Ca₂Nb₂O₇ on 4H-SiC", "family": "amorphous insulators on GaN and silicon carbide", "design": {"channel": "4H-SiC", "host": "Nb", "guest": "Ca", "share": 0.5, "nitrogen": 0}, "what": "one periodic stack of amorphous Ca₂Nb₂O₇ and 4H-SiC(0001), with two interfaces", "formula": "Ca18Nb18C120H24O75Si120", "method": "Quenched from the melt with the learned potential PET-MAD, and partly relaxed in r²SCAN with the channel's inner planes held. The barriers use this stack's line-up, HSE06 edges for the channel, and dielectric-dependent PBE0 edges for the vibrating glass. The channel is two mirrored halves, whose backs are capped with hydrogen and face each other across a gap.", "check_against_measurements": {"summary": "Barriers for holes were compared with 18 photoemission values from three groups, mostly of simple oxides on GaN. A change of insulator within one group's values was 0.63 eV off, against 1.03 eV for predicting no change, but among the metal oxides alone it was hardly better than predicting no change. Barriers for electrons failed the same check (1.6 eV off, no better than no change), and oxynitrides, the interface's own dipole and the other properties are unchecked.", "properties": {"barrier for holes": {"bar": "missed, with an error in a change of 0.63 eV, where 0.5 was allowed and predicting no change gives 1.03", "least_change_taken_as_resolved": "0.65 eV"}}, "failed": {"barrier for electrons": "an error in a change of 1.63 eV, against a bar of 0.50 and 1.60 for predicting no change"}}, "known_limit": "Against 12 measured cases on GaN and SiC, ten of this method's conduction edges were within about 0.8 eV, as often high as low. MgO's was about 3 eV too low, and that of an oxide of Al and Ti 1.5 eV too high. So a change in the barrier for electrons between insulators was no better than predicting none.", "caveats": ["By our own rule, a cell is partly crystallised if its cations' strongest Bragg peak is over half a perfect crystal's. Glassy ones have 0.15 to 0.4 of it, and some lie between.", "The hybrid's gaps of these glasses can miss those of real films by about 2 eV either way. Silica's is 9.9 eV against a measured 8.9 (Afanas'ev and Stesmans, 2000), and MgO's barriers on GaN are 2.3 eV for holes and 0.1 for electrons, against a measured 1.2 and 2.8 (Supardan and colleagues, 2019)."], "quench_ps": 13.8, "partly_crystallised": false, "strongest_bragg_peak_of_the_cations": 0.18, "barriers_ev": {"electrons": -0.658, "holes": 3.524}, "r2scan_gap_at_one_k_point_ev": 1.374, "largest_force_left_ev_angstrom": 0.076, "structure_from_learned_potential": {"lattice_angstrom": [[9.228, 5.328, 0.0], [-9.228, 5.328, 0.0], [0.0, 0.0, 48.476]], "sites_fractional": [["Si", 0.996, 0.4981, 0.5673], ["Si", 0.1649, 0.839, 0.5664], ["Si", 0.998, 0.0072, 0.5663], ["Si", 0.1638, 0.3352, 0.5634], ["Si", 0.3356, 0.6699, 0.5655], ["Si", 0.3313, 0.1704, 0.5642], ["Si", 0.5027, 0.5056, 0.5628], ["Si", 0.6653, 0.8359, 0.566], ["Si", 0.4966, 0.9951, 0.567], ["Si", 0.6659, 0.3392, 0.566], ["Si", 0.8371, 0.6736, 0.5672], ["Si", 0.8295, 0.1681, 0.5672], ["C", 0.1663, 0.669, 0.5538], ["C", 0.334, 0.0034, 0.5533], ["C", 0.1653, 0.1691, 0.5516], ["C", 0.3331, 0.5027, 0.5519], ["C", 0.4995, 0.834, 0.552], ["C", 0.499, 0.3364, 0.5517], ["C", 0.6694, 0.6713, 0.5526], ["C", 0.8304, 0.0025, 0.553], ["C", 0.6625, 0.1675, 0.5538], ["C", 0.8334, 0.5044, 0.5531], ["C", 0.9997, 0.8395, 0.5529], ["C", 0.9966, 0.3331, 0.5525], ["Si", 0.1663, 0.667, 0.5143], ["Si", 0.3336, 0.0004, 0.5139], ["Si", 0.166, 0.1664, 0.5131], ["Si", 0.3331, 0.5008, 0.513], ["Si", 0.5, 0.8338, 0.5134], ["Si", 0.5001, 0.3336, 0.513], ["Si", 0.6679, 0.6679, 0.5135], ["Si", 0.8327, 0.0004, 0.514], ["Si", 0.6659, 0.1665, 0.5143], ["Si", 0.8337, 0.5011, 0.5141], ["Si", 0.9997, 0.8342, 0.514], ["Si", 0.9987, 0.333, 0.5137], ["C", 0.1667, 0.5, 0.5005], ["C", 0.3333, 0.8333, 0.5005], ["C", 0.1667, 1.0, 0.5005], ["C", 0.3333, 0.3333, 0.5005], ["C", 0.5, 0.6667, 0.5005], ["C", 0.5, 0.1667, 0.5005], ["C", 0.6667, 0.5, 0.5005], ["C", 0.8333, 0.8333, 0.5005], ["C", 0.6667, 1.0, 0.5005], ["C", 0.8333, 0.3333, 0.5005], ["C", 0.0, 0.6667, 0.5005], ["C", 0.0, 0.1667, 0.5005], ["Si", 0.1667, 0.5, 0.4614], ["Si", 0.3333, 0.8333, 0.4614], ["Si", 0.1667, 1.0, 0.4614], ["Si", 0.3333, 0.3333, 0.4614], ["Si", 0.5, 0.6667, 0.4614], ["Si", 0.5, 0.1667, 0.4614], ["Si", 0.6667, 0.5, 0.4614], ["Si", 0.8333, 0.8333, 0.4614], ["Si", 0.6667, 1.0, 0.4614], ["Si", 0.8333, 0.3333, 0.4614], ["Si", 0.0, 0.6667, 0.4614], ["Si", 0.0, 0.1667, 0.4614], ["C", 0.1667, 0.6667, 0.4484], ["C", 0.3333, 0.0, 0.4484], ["C", 0.1667, 0.1667, 0.4484], ["C", 0.3333, 0.5, 0.4484], ["C", 0.5, 0.8333, 0.4484], ["C", 0.5, 0.3333, 0.4484], ["C", 0.6667, 0.6667, 0.4484], ["C", 0.8333, 0.0, 0.4484], ["C", 0.6667, 0.1667, 0.4484], ["C", 0.8333, 0.5, 0.4484], ["C", 0.0, 0.8333, 0.4484], ["C", 0.0, 0.3333, 0.4484], ["Si", 0.1667, 0.6667, 0.4095], ["Si", 0.3333, 0.0, 0.4095], ["Si", 0.1667, 0.1667, 0.4095], ["Si", 0.3333, 0.5, 0.4095], ["Si", 0.5, 0.8333, 0.4095], ["Si", 0.5, 0.3333, 0.4095], ["Si", 0.6667, 0.6667, 0.4095], ["Si", 0.8333, 0.0, 0.4095], ["Si", 0.6667, 0.1667, 0.4095], ["Si", 0.8333, 0.5, 0.4095], ["Si", 0.0, 0.8333, 0.4095], ["Si", 0.0, 0.3333, 0.4095], ["C", 1.0, 0.5, 0.3966], ["C", 0.1667, 0.8333, 0.3966], ["C", 0.0, 0.0, 0.3966], ["C", 0.1667, 0.3333, 0.3966], ["C", 0.3333, 0.6667, 0.3966], ["C", 0.3333, 0.1667, 0.3966], ["C", 0.5, 0.5, 0.3966], ["C", 0.6667, 0.8333, 0.3966], ["C", 0.5, 1.0, 0.3966], ["C", 0.6667, 0.3333, 0.3966], ["C", 0.8333, 0.6667, 0.3966], ["C", 0.8333, 0.1667, 0.3966], ["Si", 1.0, 0.5, 0.3576], ["Si", 0.1667, 0.8333, 0.3576], ["Si", 0.0, 0.0, 0.3576], ["Si", 0.1667, 0.3333, 0.3576], ["Si", 0.3333, 0.6667, 0.3576], ["Si", 0.3333, 0.1667, 0.3576], ["Si", 0.5, 0.5, 0.3576], ["Si", 0.6667, 0.8333, 0.3576], ["Si", 0.5, 1.0, 0.3576], ["Si", 0.6667, 0.3333, 0.3576], ["Si", 0.8333, 0.6667, 0.3576], ["Si", 0.8333, 0.1667, 0.3576], ["C", 0.1667, 0.6667, 0.3445], ["C", 0.3333, 0.0, 0.3445], ["C", 0.1667, 0.1667, 0.3445], ["C", 0.3333, 0.5, 0.3445], ["C", 0.5, 0.8333, 0.3445], ["C", 0.5, 0.3333, 0.3445], ["C", 0.6667, 0.6667, 0.3445], ["C", 0.8333, 0.0, 0.3445], ["C", 0.6667, 0.1667, 0.3445], ["C", 0.8333, 0.5, 0.3445], ["C", 0.0, 0.8333, 0.3445], ["C", 0.0, 0.3333, 0.3445], ["H", 0.1667, 0.6667, 0.3225], ["H", 0.3333, 0.0, 0.3225], ["H", 0.1667, 0.1667, 0.3225], ["H", 0.3333, 0.5, 0.3225], ["H", 0.5, 0.8333, 0.3225], ["H", 0.5, 0.3333, 0.3225], ["H", 0.6667, 0.6667, 0.3225], ["H", 0.8333, 0.0, 0.3225], ["H", 0.6667, 0.1667, 0.3225], ["H", 0.8333, 0.5, 0.3225], ["H", 0.0, 0.8333, 0.3225], ["H", 0.0, 0.3333, 0.3225], ["Si", 0.0005, 0.5009, 0.9981], ["Si", 0.17, 0.8346, 0.9999], ["Si", 0.0074, 0.0053, 0.9977], ["Si", 0.1677, 0.3328, 0.9984], ["Si", 0.3338, 0.6672, 0.9995], ["Si", 0.3476, 0.1697, 0.9998], ["Si", 0.5031, 0.5068, 0.9996], ["Si", 0.6669, 0.8311, 1.0], ["Si", 0.4984, 0.994, 0.0038], ["Si", 0.6719, 0.3447, 0.0021], ["Si", 0.8368, 0.6713, 0.9981], ["Si", 0.8256, 0.1668, 0.9986], ["C", 0.1678, 0.6666, 0.0125], ["C", 0.3345, 0.9996, 0.0142], ["C", 0.1751, 0.1691, 0.0117], ["C", 0.3332, 0.5013, 0.0124], ["C", 0.5005, 0.8293, 0.0142], ["C", 0.504, 0.3407, 0.0134], ["C", 0.6699, 0.6685, 0.0133], ["C", 0.8354, 0.0026, 0.0113], ["C", 0.6634, 0.1695, 0.0135], ["C", 0.8389, 0.5058, 0.0132], ["C", 0.0039, 0.8375, 0.0119], ["C", 0.9979, 0.3315, 0.0115], ["Si", 0.1665, 0.6662, 0.0515], ["Si", 0.3326, 0.9998, 0.0525], ["Si", 0.1681, 0.1669, 0.0511], ["Si", 0.3331, 0.5003, 0.0515], ["Si", 0.4998, 0.8317, 0.0525], ["Si", 0.5004, 0.335, 0.0521], ["Si", 0.6675, 0.6669, 0.0517], ["Si", 0.8342, 0.0007, 0.051], ["Si", 0.6667, 0.1676, 0.0523], ["Si", 0.8348, 0.5016, 0.0518], ["Si", 0.0005, 0.8341, 0.0511], ["Si", 0.9995, 0.3328, 0.051], ["C", 0.1667, 0.5, 0.0648], ["C", 0.3333, 0.8333, 0.0648], ["C", 0.1667, 1.0, 0.0648], ["C", 0.3333, 0.3333, 0.0648], ["C", 0.5, 0.6667, 0.0648], ["C", 0.5, 0.1667, 0.0648], ["C", 0.6667, 0.5, 0.0648], ["C", 0.8333, 0.8333, 0.0648], ["C", 0.6667, 1.0, 0.0648], ["C", 0.8333, 0.3333, 0.0648], ["C", 0.0, 0.6667, 0.0648], ["C", 0.0, 0.1667, 0.0648], ["Si", 0.1667, 0.5, 0.1039], ["Si", 0.3333, 0.8333, 0.1039], ["Si", 0.1667, 1.0, 0.1039], ["Si", 0.3333, 0.3333, 0.1039], ["Si", 0.5, 0.6667, 0.1039], ["Si", 0.5, 0.1667, 0.1039], ["Si", 0.6667, 0.5, 0.1039], ["Si", 0.8333, 0.8333, 0.1039], ["Si", 0.6667, 1.0, 0.1039], ["Si", 0.8333, 0.3333, 0.1039], ["Si", 0.0, 0.6667, 0.1039], ["Si", 0.0, 0.1667, 0.1039], ["C", 0.1667, 0.6667, 0.1169], ["C", 0.3333, 0.0, 0.1169], ["C", 0.1667, 0.1667, 0.1169], ["C", 0.3333, 0.5, 0.1169], ["C", 0.5, 0.8333, 0.1169], ["C", 0.5, 0.3333, 0.1169], ["C", 0.6667, 0.6667, 0.1169], ["C", 0.8333, 0.0, 0.1169], ["C", 0.6667, 0.1667, 0.1169], ["C", 0.8333, 0.5, 0.1169], ["C", 0.0, 0.8333, 0.1169], ["C", 0.0, 0.3333, 0.1169], ["Si", 0.1667, 0.6667, 0.1558], ["Si", 0.3333, 0.0, 0.1558], ["Si", 0.1667, 0.1667, 0.1558], ["Si", 0.3333, 0.5, 0.1558], ["Si", 0.5, 0.8333, 0.1558], ["Si", 0.5, 0.3333, 0.1558], ["Si", 0.6667, 0.6667, 0.1558], ["Si", 0.8333, 0.0, 0.1558], ["Si", 0.6667, 0.1667, 0.1558], ["Si", 0.8333, 0.5, 0.1558], ["Si", 0.0, 0.8333, 0.1558], ["Si", 0.0, 0.3333, 0.1558], ["C", 1.0, 0.5, 0.1687], ["C", 0.1667, 0.8333, 0.1687], ["C", 0.0, 0.0, 0.1687], ["C", 0.1667, 0.3333, 0.1687], ["C", 0.3333, 0.6667, 0.1687], ["C", 0.3333, 0.1667, 0.1687], ["C", 0.5, 0.5, 0.1687], ["C", 0.6667, 0.8333, 0.1687], ["C", 0.5, 1.0, 0.1687], ["C", 0.6667, 0.3333, 0.1687], ["C", 0.8333, 0.6667, 0.1687], ["C", 0.8333, 0.1667, 0.1687], ["Si", 1.0, 0.5, 0.2078], ["Si", 0.1667, 0.8333, 0.2078], ["Si", 0.0, 0.0, 0.2078], ["Si", 0.1667, 0.3333, 0.2078], ["Si", 0.3333, 0.6667, 0.2078], ["Si", 0.3333, 0.1667, 0.2078], ["Si", 0.5, 0.5, 0.2078], ["Si", 0.6667, 0.8333, 0.2078], ["Si", 0.5, 1.0, 0.2078], ["Si", 0.6667, 0.3333, 0.2078], ["Si", 0.8333, 0.6667, 0.2078], ["Si", 0.8333, 0.1667, 0.2078], ["C", 0.1667, 0.6667, 0.2208], ["C", 0.3333, 0.0, 0.2208], ["C", 0.1667, 0.1667, 0.2208], ["C", 0.3333, 0.5, 0.2208], ["C", 0.5, 0.8333, 0.2208], ["C", 0.5, 0.3333, 0.2208], ["C", 0.6667, 0.6667, 0.2208], ["C", 0.8333, 0.0, 0.2208], ["C", 0.6667, 0.1667, 0.2208], ["C", 0.8333, 0.5, 0.2208], ["C", 0.0, 0.8333, 0.2208], ["C", 0.0, 0.3333, 0.2208], ["H", 0.1667, 0.6667, 0.2428], ["H", 0.3333, 0.0, 0.2428], ["H", 0.1667, 0.1667, 0.2428], ["H", 0.3333, 0.5, 0.2428], ["H", 0.5, 0.8333, 0.2428], ["H", 0.5, 0.3333, 0.2428], ["H", 0.6667, 0.6667, 0.2428], ["H", 0.8333, 0.0, 0.2428], ["H", 0.6667, 0.1667, 0.2428], ["H", 0.8333, 0.5, 0.2428], ["H", 0.0, 0.8333, 0.2428], ["H", 0.0, 0.3333, 0.2428], ["O", 0.2545, 0.9916, 0.772], ["Nb", 0.0035, 0.4651, 0.7315], ["O", 0.3422, 0.7499, 0.6516], ["O", 0.2541, 0.1526, 0.8162], ["Nb", 0.9452, 0.7136, 0.6886], ["O", 0.8734, 0.6418, 0.8899], ["O", 0.6764, 0.3506, 0.9674], ["O", 0.5661, 0.0342, 0.7105], ["O", 0.1749, 0.3381, 0.5977], ["O", 0.9889, 0.4994, 0.769], ["O", 0.4997, 0.8296, 0.9223], ["Nb", 0.3838, 0.1791, 0.7827], ["O", 0.0451, 0.7275, 0.6579], ["O", 0.2244, 0.1185, 0.8952], ["Nb", 0.6479, 0.129, 0.8258], ["Nb", 0.9679, 0.3144, 0.8741], ["O", 0.8405, 0.6864, 0.6008], ["O", 0.8715, 0.8214, 0.785], ["O", 0.4988, 0.5047, 0.598], ["Ca", 0.3268, 0.3944, 0.7392], ["O", 0.0751, 0.9025, 0.7094], ["O", 0.8364, 0.6704, 0.9654], ["O", 0.4226, 0.4495, 0.6964], ["Ca", 0.828, 0.9917, 0.941], ["O", 0.6984, 0.2554, 0.6678], ["O", 0.3263, 0.1919, 0.5986], ["Ca", 0.0152, 0.8807, 0.6273], ["Ca", 0.8526, 0.5325, 0.9348], ["O", 0.6875, 0.213, 0.9187], ["O", 0.8195, 0.3385, 0.8174], ["Nb", 0.7802, 0.7982, 0.7519], ["O", 0.8577, 0.968, 0.7279], ["Ca", 0.6381, 0.1672, 0.6231], ["Nb", 0.0041, 0.4818, 0.8095], ["O", 0.6969, 0.7296, 0.8515], ["Ca", 0.0731, 0.6639, 0.8714], ["O", 0.1969, 0.8394, 0.9663], ["O", 0.3588, 0.5183, 0.919], ["O", 0.5456, 0.182, 0.7984], ["Ca", 0.632, 0.346, 0.7075], ["O", 0.3393, 0.6759, 0.9647], ["Nb", 0.7052, 0.1056, 0.6842], ["O", 0.9996, 0.5019, 0.9649], ["Nb", 0.0716, 0.0833, 0.8755], ["O", 0.4064, 0.1691, 0.6904], ["O", 0.3976, 0.5048, 0.8305], ["Nb", 0.3442, 0.3556, 0.6171], ["O", 0.902, 0.1295, 0.6802], ["O", 0.1725, 0.1976, 0.7111], ["O", 0.6716, 0.7047, 0.913], ["Ca", 0.6935, 0.5188, 0.6293], ["O", 0.6548, 0.9756, 0.8125], ["O", 0.8243, 0.1699, 0.6006], ["O", 0.8338, 0.3136, 0.7185], ["Nb", 0.2509, 0.3426, 0.8173], ["Ca", 0.1346, 0.4645, 0.9338], ["Ca", 0.3229, 0.0087, 0.7251], ["O", 0.1278, 0.3997, 0.7998], ["O", 0.9625, 0.4407, 0.8989], ["Ca", 0.9923, 0.1899, 0.6295], ["O", 0.4962, 0.9783, 0.9698], ["O", 0.7816, 0.1554, 0.9653], ["O", 0.5341, 0.6652, 0.6483], ["Nb", 0.3267, 0.8344, 0.939], ["O", 0.0975, 0.2303, 0.8488], ["O", 0.0709, 0.4704, 0.8488], ["Ca", 0.2974, 0.5592, 0.6766], ["O", 0.7596, 0.5548, 0.6777], ["Nb", 0.5103, 0.657, 0.9372], ["O", 0.0177, 0.0201, 0.9643], ["Ca", 0.1553, 0.6699, 0.6223], ["O", 0.5924, 0.7209, 0.7626], ["O", 0.0288, 0.628, 0.7131], ["O", 0.4988, 0.0512, 0.8498], ["Nb", 0.3104, 0.2565, 0.6775], ["Ca", 0.079, 0.8949, 0.809], ["O", 0.3505, 0.6721, 0.5998], ["O", 0.4478, 0.2451, 0.7459], ["O", 0.3473, 0.351, 0.7826], ["Ca", 0.568, 0.0224, 0.8902], ["O", 0.1629, 0.8489, 0.5996], ["Ca", 0.6388, 0.6716, 0.688], ["O", 0.8732, 0.8463, 0.6753], ["O", 0.0429, 0.2374, 0.9008], ["O", 0.889, 0.9645, 0.8963], ["O", 0.6531, 0.8195, 0.9666], ["O", 0.649, 0.8284, 0.5997], ["Nb", 0.5043, 0.7996, 0.6282], ["O", 0.4907, 0.9694, 0.6006], ["O", 0.7827, 0.1704, 0.8621], ["O", 0.3888, 0.172, 0.9669], ["Nb", 0.9985, 0.0307, 0.6974], ["O", 0.7754, 0.664, 0.7267], ["O", 0.1705, 0.3329, 0.9652], ["Nb", 0.8044, 0.765, 0.8818], ["O", 0.6553, 0.3477, 0.5992], ["O", 0.172, 0.468, 0.7212], ["Ca", 0.2264, 0.1908, 0.9401], ["O", 0.1973, 0.718, 0.9131], ["O", 0.0016, 0.0307, 0.5995], ["Ca", 0.5958, 0.7321, 0.8117], ["O", 0.5035, 0.5227, 0.966], ["O", 0.6306, 0.9762, 0.6533], ["O", 0.2336, 0.3672, 0.6493], ["O", 0.0501, 0.6672, 0.8203], ["O", 0.4548, 0.3344, 0.6463], ["O", 0.416, 0.0269, 0.9246], ["Nb", 0.5893, 0.1642, 0.9504], ["O", 0.0107, 0.9002, 0.8577], ["O", 0.9921, 0.4871, 0.6002], ["O", 0.1303, 0.0931, 0.6621]]}, "structure_after_r2scan": {"lattice_angstrom": [[9.228, 5.328, 0.0], [-9.228, 5.328, 0.0], [0.0, 0.0, 48.476]], "sites_fractional": [["Si", 0.9949, 0.4947, 0.5671], ["Si", 0.1642, 0.8357, 0.5662], ["Si", 0.9975, 0.0032, 0.5659], ["Si", 0.1638, 0.3324, 0.5631], ["Si", 0.3355, 0.6671, 0.565], ["Si", 0.3307, 0.1666, 0.5635], ["Si", 0.5008, 0.5011, 0.5626], ["Si", 0.6646, 0.8321, 0.5656], ["Si", 0.4962, 0.9919, 0.5669], ["Si", 0.6649, 0.3349, 0.5658], ["Si", 0.8355, 0.6693, 0.5666], ["Si", 0.8293, 0.1652, 0.5668], ["C", 0.1657, 0.6662, 0.5539], ["C", 0.3335, 0.0, 0.5533], ["C", 0.1646, 0.1662, 0.5515], ["C", 0.3324, 0.4999, 0.5518], ["C", 0.4994, 0.8316, 0.5519], ["C", 0.4984, 0.3331, 0.5516], ["C", 0.6677, 0.6675, 0.5526], ["C", 0.83, 0.9994, 0.553], ["C", 0.6624, 0.1646, 0.5537], ["C", 0.8324, 0.5008, 0.553], ["C", 0.999, 0.8361, 0.5528], ["C", 0.9967, 0.3307, 0.5525], ["Si", 0.1662, 0.6664, 0.5142], ["Si", 0.3337, 0.9999, 0.5137], ["Si", 0.1657, 0.1659, 0.5129], ["Si", 0.333, 0.5003, 0.5129], ["Si", 0.5001, 0.8334, 0.5133], ["Si", 0.5, 0.3331, 0.5129], ["Si", 0.6674, 0.6671, 0.5134], ["Si", 0.8325, 0.9997, 0.5138], ["Si", 0.6658, 0.1659, 0.5142], ["Si", 0.8335, 0.5003, 0.514], ["Si", 0.9996, 0.8336, 0.5138], ["Si", 0.9988, 0.3325, 0.5136], ["C", 0.1667, 0.5, 0.5005], ["C", 0.3333, 0.8333, 0.5005], ["C", 0.1667, 1.0, 0.5005], ["C", 0.3333, 0.3333, 0.5005], ["C", 0.5, 0.6667, 0.5005], ["C", 0.5, 0.1667, 0.5005], ["C", 0.6667, 0.5, 0.5005], ["C", 0.8333, 0.8333, 0.5005], ["C", 0.6667, 1.0, 0.5005], ["C", 0.8333, 0.3333, 0.5005], ["C", 0.0, 0.6667, 0.5005], ["C", 0.0, 0.1667, 0.5005], ["Si", 0.1667, 0.5, 0.4614], ["Si", 0.3333, 0.8333, 0.4614], ["Si", 0.1667, 1.0, 0.4614], ["Si", 0.3333, 0.3333, 0.4614], ["Si", 0.5, 0.6667, 0.4614], ["Si", 0.5, 0.1667, 0.4614], ["Si", 0.6667, 0.5, 0.4614], ["Si", 0.8333, 0.8333, 0.4614], ["Si", 0.6667, 1.0, 0.4614], ["Si", 0.8333, 0.3333, 0.4614], ["Si", 0.0, 0.6667, 0.4614], ["Si", 0.0, 0.1667, 0.4614], ["C", 0.1667, 0.6667, 0.4484], ["C", 0.3333, 0.0, 0.4484], ["C", 0.1667, 0.1667, 0.4484], ["C", 0.3333, 0.5, 0.4484], ["C", 0.5, 0.8333, 0.4484], ["C", 0.5, 0.3333, 0.4484], ["C", 0.6667, 0.6667, 0.4484], ["C", 0.8333, 0.0, 0.4484], ["C", 0.6667, 0.1667, 0.4484], ["C", 0.8333, 0.5, 0.4484], ["C", 0.0, 0.8333, 0.4484], ["C", 0.0, 0.3333, 0.4484], ["Si", 0.1667, 0.6667, 0.4095], ["Si", 0.3333, 0.0, 0.4095], ["Si", 0.1667, 0.1667, 0.4095], ["Si", 0.3333, 0.5, 0.4095], ["Si", 0.5, 0.8333, 0.4095], ["Si", 0.5, 0.3333, 0.4095], ["Si", 0.6667, 0.6667, 0.4095], ["Si", 0.8333, 0.0, 0.4095], ["Si", 0.6667, 0.1667, 0.4095], ["Si", 0.8333, 0.5, 0.4095], ["Si", 0.0, 0.8333, 0.4095], ["Si", 0.0, 0.3333, 0.4095], ["C", 1.0, 0.5, 0.3966], ["C", 0.1667, 0.8333, 0.3966], ["C", 0.0, 0.0, 0.3966], ["C", 0.1667, 0.3333, 0.3966], ["C", 0.3333, 0.6667, 0.3966], ["C", 0.3333, 0.1667, 0.3966], ["C", 0.5, 0.5, 0.3966], ["C", 0.6667, 0.8333, 0.3966], ["C", 0.5, 1.0, 0.3966], ["C", 0.6667, 0.3333, 0.3966], ["C", 0.8333, 0.6667, 0.3966], ["C", 0.8333, 0.1667, 0.3966], ["Si", 1.0, 0.5, 0.3576], ["Si", 0.1667, 0.8333, 0.3576], ["Si", 0.0, 0.0, 0.3576], ["Si", 0.1667, 0.3333, 0.3576], ["Si", 0.3333, 0.6667, 0.3576], ["Si", 0.3333, 0.1667, 0.3576], ["Si", 0.5, 0.5, 0.3576], ["Si", 0.6667, 0.8333, 0.3576], ["Si", 0.5, 1.0, 0.3576], ["Si", 0.6667, 0.3333, 0.3576], ["Si", 0.8333, 0.6667, 0.3576], ["Si", 0.8333, 0.1667, 0.3576], ["C", 0.1667, 0.6667, 0.3445], ["C", 0.3333, 0.0, 0.3445], ["C", 0.1667, 0.1667, 0.3445], ["C", 0.3333, 0.5, 0.3445], ["C", 0.5, 0.8333, 0.3445], ["C", 0.5, 0.3333, 0.3445], ["C", 0.6667, 0.6667, 0.3445], ["C", 0.8333, 0.0, 0.3445], ["C", 0.6667, 0.1667, 0.3445], ["C", 0.8333, 0.5, 0.3445], ["C", 0.0, 0.8333, 0.3445], ["C", 0.0, 0.3333, 0.3445], ["H", 0.1667, 0.6667, 0.3225], ["H", 0.3333, 0.0, 0.3225], ["H", 0.1667, 0.1667, 0.3225], ["H", 0.3333, 0.5, 0.3225], ["H", 0.5, 0.8333, 0.3225], ["H", 0.5, 0.3333, 0.3225], ["H", 0.6667, 0.6667, 0.3225], ["H", 0.8333, 0.0, 0.3225], ["H", 0.6667, 0.1667, 0.3225], ["H", 0.8333, 0.5, 0.3225], ["H", 0.0, 0.8333, 0.3225], ["H", 0.0, 0.3333, 0.3225], ["Si", 0.9998, 0.4992, 0.9987], ["Si", 0.1689, 0.8326, 0.0002], ["Si", 0.0064, 0.0028, 0.9979], ["Si", 0.1665, 0.3307, 0.9987], ["Si", 0.3331, 0.665, 0.0], ["Si", 0.3467, 0.1678, 0.0002], ["Si", 0.5017, 0.5041, 0.0001], ["Si", 0.6659, 0.8284, 0.9999], ["Si", 0.4976, 0.9918, 0.0038], ["Si", 0.6709, 0.3428, 0.0025], ["Si", 0.8356, 0.6689, 0.9982], ["Si", 0.825, 0.1654, 0.9984], ["C", 0.1672, 0.6652, 0.0125], ["C", 0.3338, 0.9977, 0.014], ["C", 0.1741, 0.1673, 0.0116], ["C", 0.3322, 0.4992, 0.0124], ["C", 0.5003, 0.8279, 0.014], ["C", 0.503, 0.3386, 0.0135], ["C", 0.6689, 0.6664, 0.0132], ["C", 0.8344, 0.0008, 0.0109], ["C", 0.6629, 0.1676, 0.0133], ["C", 0.8382, 0.5042, 0.0133], ["C", 0.0029, 0.8353, 0.0118], ["C", 0.9974, 0.3299, 0.0115], ["Si", 0.1665, 0.6659, 0.0516], ["Si", 0.3325, 0.9995, 0.0525], ["Si", 0.1682, 0.1666, 0.0512], ["Si", 0.3329, 0.4999, 0.0516], ["Si", 0.4997, 0.8314, 0.0525], ["Si", 0.5002, 0.3348, 0.0523], ["Si", 0.6673, 0.6665, 0.0518], ["Si", 0.834, 0.0003, 0.051], ["Si", 0.6664, 0.1672, 0.0524], ["Si", 0.8345, 0.5013, 0.0519], ["Si", 0.0003, 0.8336, 0.0512], ["Si", 0.9992, 0.3323, 0.0511], ["C", 0.1667, 0.5, 0.0648], ["C", 0.3333, 0.8333, 0.0648], ["C", 0.1667, 1.0, 0.0648], ["C", 0.3333, 0.3333, 0.0648], ["C", 0.5, 0.6667, 0.0648], ["C", 0.5, 0.1667, 0.0648], ["C", 0.6667, 0.5, 0.0648], ["C", 0.8333, 0.8333, 0.0648], ["C", 0.6667, 1.0, 0.0648], ["C", 0.8333, 0.3333, 0.0648], ["C", 0.0, 0.6667, 0.0648], ["C", 0.0, 0.1667, 0.0648], ["Si", 0.1667, 0.5, 0.1039], ["Si", 0.3333, 0.8333, 0.1039], ["Si", 0.1667, 1.0, 0.1039], ["Si", 0.3333, 0.3333, 0.1039], ["Si", 0.5, 0.6667, 0.1039], ["Si", 0.5, 0.1667, 0.1039], ["Si", 0.6667, 0.5, 0.1039], ["Si", 0.8333, 0.8333, 0.1039], ["Si", 0.6667, 1.0, 0.1039], ["Si", 0.8333, 0.3333, 0.1039], ["Si", 0.0, 0.6667, 0.1039], ["Si", 0.0, 0.1667, 0.1039], ["C", 0.1667, 0.6667, 0.1169], ["C", 0.3333, 0.0, 0.1169], ["C", 0.1667, 0.1667, 0.1169], ["C", 0.3333, 0.5, 0.1169], ["C", 0.5, 0.8333, 0.1169], ["C", 0.5, 0.3333, 0.1169], ["C", 0.6667, 0.6667, 0.1169], ["C", 0.8333, 0.0, 0.1169], ["C", 0.6667, 0.1667, 0.1169], ["C", 0.8333, 0.5, 0.1169], ["C", 0.0, 0.8333, 0.1169], ["C", 0.0, 0.3333, 0.1169], ["Si", 0.1667, 0.6667, 0.1558], ["Si", 0.3333, 0.0, 0.1558], ["Si", 0.1667, 0.1667, 0.1558], ["Si", 0.3333, 0.5, 0.1558], ["Si", 0.5, 0.8333, 0.1558], ["Si", 0.5, 0.3333, 0.1558], ["Si", 0.6667, 0.6667, 0.1558], ["Si", 0.8333, 0.0, 0.1558], ["Si", 0.6667, 0.1667, 0.1558], ["Si", 0.8333, 0.5, 0.1558], ["Si", 0.0, 0.8333, 0.1558], ["Si", 0.0, 0.3333, 0.1558], ["C", 1.0, 0.5, 0.1687], ["C", 0.1667, 0.8333, 0.1687], ["C", 0.0, 0.0, 0.1687], ["C", 0.1667, 0.3333, 0.1687], ["C", 0.3333, 0.6667, 0.1687], ["C", 0.3333, 0.1667, 0.1687], ["C", 0.5, 0.5, 0.1687], ["C", 0.6667, 0.8333, 0.1687], ["C", 0.5, 1.0, 0.1687], ["C", 0.6667, 0.3333, 0.1687], ["C", 0.8333, 0.6667, 0.1687], ["C", 0.8333, 0.1667, 0.1687], ["Si", 1.0, 0.5, 0.2078], ["Si", 0.1667, 0.8333, 0.2078], ["Si", 0.0, 0.0, 0.2078], ["Si", 0.1667, 0.3333, 0.2078], ["Si", 0.3333, 0.6667, 0.2078], ["Si", 0.3333, 0.1667, 0.2078], ["Si", 0.5, 0.5, 0.2078], ["Si", 0.6667, 0.8333, 0.2078], ["Si", 0.5, 1.0, 0.2078], ["Si", 0.6667, 0.3333, 0.2078], ["Si", 0.8333, 0.6667, 0.2078], ["Si", 0.8333, 0.1667, 0.2078], ["C", 0.1667, 0.6667, 0.2208], ["C", 0.3333, 0.0, 0.2208], ["C", 0.1667, 0.1667, 0.2208], ["C", 0.3333, 0.5, 0.2208], ["C", 0.5, 0.8333, 0.2208], ["C", 0.5, 0.3333, 0.2208], ["C", 0.6667, 0.6667, 0.2208], ["C", 0.8333, 0.0, 0.2208], ["C", 0.6667, 0.1667, 0.2208], ["C", 0.8333, 0.5, 0.2208], ["C", 0.0, 0.8333, 0.2208], ["C", 0.0, 0.3333, 0.2208], ["H", 0.1667, 0.6667, 0.2428], ["H", 0.3333, 0.0, 0.2428], ["H", 0.1667, 0.1667, 0.2428], ["H", 0.3333, 0.5, 0.2428], ["H", 0.5, 0.8333, 0.2428], ["H", 0.5, 0.3333, 0.2428], ["H", 0.6667, 0.6667, 0.2428], ["H", 0.8333, 0.0, 0.2428], ["H", 0.6667, 0.1667, 0.2428], ["H", 0.8333, 0.5, 0.2428], ["H", 0.0, 0.8333, 0.2428], ["H", 0.0, 0.3333, 0.2428], ["O", 0.2594, 0.9694, 0.7719], ["Nb", 0.9926, 0.4293, 0.7314], ["O", 0.3401, 0.7348, 0.6514], ["O", 0.2602, 0.1275, 0.8166], ["Nb", 0.9402, 0.6882, 0.6878], ["O", 0.8709, 0.6187, 0.8908], ["O", 0.6736, 0.3487, 0.9679], ["O", 0.5528, 0.9981, 0.7098], ["O", 0.1766, 0.3341, 0.5978], ["O", 0.9886, 0.4677, 0.769], ["O", 0.4994, 0.8241, 0.9223], ["Nb", 0.3886, 0.1552, 0.7828], ["O", 0.0382, 0.7061, 0.6568], ["O", 0.2295, 0.1035, 0.8961], ["Nb", 0.651, 0.1037, 0.8264], ["Nb", 0.97, 0.2909, 0.875], ["O", 0.8378, 0.6798, 0.6002], ["O", 0.888, 0.7927, 0.7841], ["O", 0.4945, 0.4951, 0.5979], ["Ca", 0.3157, 0.3626, 0.7394], ["O", 0.0717, 0.8725, 0.7088], ["O", 0.8344, 0.6669, 0.9654], ["O", 0.4161, 0.429, 0.6969], ["Ca", 0.8287, 0.9881, 0.9416], ["O", 0.6958, 0.2365, 0.6694], ["O", 0.325, 0.1846, 0.5982], ["Ca", 0.0094, 0.8668, 0.6264], ["Ca", 0.8442, 0.5195, 0.9366], ["O", 0.6747, 0.2188, 0.9187], ["O", 0.8229, 0.3157, 0.818], ["Nb", 0.7842, 0.7676, 0.7527], ["O", 0.8583, 0.9355, 0.7287], ["Ca", 0.6391, 0.1605, 0.6233], ["Nb", 0.0078, 0.4556, 0.8098], ["O", 0.7072, 0.7111, 0.8511], ["Ca", 0.0715, 0.6406, 0.8726], ["O", 0.195, 0.8355, 0.9663], ["O", 0.3545, 0.5141, 0.9192], ["O", 0.5504, 0.1581, 0.7986], ["Ca", 0.6318, 0.3343, 0.7073], ["O", 0.3382, 0.6716, 0.9648], ["Nb", 0.6994, 0.0838, 0.6852], ["O", 0.9978, 0.4994, 0.9653], ["Nb", 0.0745, 0.0563, 0.8765], ["O", 0.4067, 0.153, 0.6898], ["O", 0.3989, 0.4758, 0.8309], ["Nb", 0.3414, 0.3439, 0.6169], ["O", 0.8945, 0.1006, 0.6823], ["O", 0.1707, 0.1691, 0.7119], ["O", 0.6606, 0.6807, 0.9124], ["Ca", 0.6907, 0.5115, 0.628], ["O", 0.6621, 0.9534, 0.813], ["O", 0.8238, 0.1647, 0.6004], ["O", 0.8216, 0.2748, 0.7194], ["Nb", 0.2513, 0.3135, 0.8182], ["Ca", 0.1344, 0.4637, 0.9358], ["Ca", 0.3238, 0.9897, 0.7241], ["O", 0.1289, 0.3705, 0.8001], ["O", 0.966, 0.4193, 0.899], ["Ca", 0.9893, 0.1788, 0.6281], ["O", 0.4949, 0.9752, 0.9696], ["O", 0.7804, 0.1532, 0.9649], ["O", 0.5313, 0.6517, 0.6482], ["Nb", 0.3239, 0.8287, 0.9397], ["O", 0.0994, 0.2039, 0.8493], ["O", 0.0731, 0.445, 0.849], ["Ca", 0.2942, 0.5424, 0.6761], ["O", 0.7523, 0.5352, 0.6764], ["Nb", 0.5062, 0.6497, 0.9379], ["O", 0.0174, 0.0163, 0.9643], ["Ca", 0.1573, 0.6638, 0.6212], ["O", 0.6012, 0.7013, 0.7652], ["O", 0.0087, 0.5855, 0.7117], ["O", 0.4974, 0.0212, 0.8491], ["Nb", 0.3078, 0.2378, 0.6771], ["Ca", 0.0865, 0.8697, 0.8105], ["O", 0.3518, 0.6682, 0.5993], ["O", 0.4494, 0.2218, 0.7459], ["O", 0.346, 0.3222, 0.7828], ["Ca", 0.5627, 0.0184, 0.8918], ["O", 0.1624, 0.8436, 0.5995], ["Ca", 0.6339, 0.6518, 0.6879], ["O", 0.8684, 0.8236, 0.6753], ["O", 0.0386, 0.2091, 0.9013], ["O", 0.8953, 0.9377, 0.8978], ["O", 0.6516, 0.8147, 0.9663], ["O", 0.648, 0.8216, 0.5996], ["Nb", 0.5042, 0.7895, 0.6278], ["O", 0.4909, 0.9653, 0.6007], ["O", 0.7811, 0.1505, 0.863], ["O", 0.3889, 0.1695, 0.9668], ["Nb", 0.9959, 0.0057, 0.6975], ["O", 0.7662, 0.6295, 0.7267], ["O", 0.1683, 0.3281, 0.9654], ["Nb", 0.7996, 0.7395, 0.8835], ["O", 0.6529, 0.3387, 0.5991], ["O", 0.1621, 0.437, 0.7208], ["Ca", 0.2217, 0.1846, 0.9408], ["O", 0.1962, 0.7079, 0.9136], ["O", 0.0013, 0.0227, 0.5994], ["Ca", 0.5935, 0.7078, 0.8133], ["O", 0.4993, 0.5161, 0.966], ["O", 0.6313, 0.9648, 0.6526], ["O", 0.2272, 0.3468, 0.65], ["O", 0.058, 0.6424, 0.8197], ["O", 0.4509, 0.3193, 0.6464], ["O", 0.4099, 0.0183, 0.9247], ["Nb", 0.5821, 0.1623, 0.9512], ["O", 0.0223, 0.8776, 0.8584], ["O", 0.9905, 0.4826, 0.6], ["O", 0.1267, 0.0709, 0.6627]]}, "definitions": "The barrier for holes is the channel's valence edge less the insulator's, and that for electrons is the insulator's conduction edge less the channel's. By our own rule, the glass's valence edge passes over one filled level for every 20 anions, which in oxides usually puts it 0.2 to 0.7 eV under the highest, and with nitrogen can put it further. Its conduction edge passes over up to as many empty levels that are spread over fewer than ten atoms.", "run_times": ["r²SCAN and HSE06 on the channel's crystal (8 atoms): 8 s on 16 vCPUs (Intel Xeon).", "melt, quench and vibrations of the glass with PET-MAD, 6 runs (99 atoms): 1,328 to 2,521 s each on 4 vCPUs (AMD EPYC, Intel Xeon).", "r²SCAN relaxation of the glass in the DFT code, 6 runs (99 atoms): 115 to 807 s each on 16 vCPUs (AMD EPYC, Intel Xeon).", "levels of the glass in the DFT code, once with HSE06 and twice with dielectric-dependent PBE0, 6 runs (99 atoms): 326 to 483 s each on 16 vCPUs (AMD EPYC, Intel Xeon).", "melt and quench of the insulator on the channel with PET-MAD, 10 runs (279 atoms): 787 to 3,043 s each on 16 vCPUs (AMD EPYC, Intel Xeon).", "r²SCAN relaxation of the stack in the DFT code, 10 runs (375 atoms): 302 to 831 s each on 16 vCPUs (Intel Xeon)."]}